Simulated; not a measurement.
{"film": "amorphous In–Ga–Zn oxide (In:Ga:Zn = 1:3:2)", "defect": "one added H", "method": "Plane-wave PAW DFT in VASP 6.6.1, with the potentials In_d, Ga_d_GW, Zn, O and H, at 450 eV, in a periodic amorphous cell of about 72 metal atoms, made self-consistent at the one k-point (¼, ¼, ¼). Each run begins with a rough one in PBEsol, which in a charged cell gives a BRMIX warning, as it starts from neutral atoms. Every run is a single point at a structure that r²SCAN relaxed in our DFT code, in a cell that a learned potential had quenched. A defect's structure is a minimum from a search about one site. It needn't be the lowest there, nor its charge the stable one. The cell has one defect for about 100 O, and a uniform background cancels any charge. Its O are matched to the perfect film's by the least movement, which also names any vacant site, and a distance from the defect is from the nearest of that site and its H. r²SCAN and LAK are meta-GGAs, and HSE06 is a screened hybrid. A shift is a core electron's binding energy, as XPS sees it, less its element's mean in the perfect cell. An initial-state shift has no hole, and is that of the depth of r²SCAN's 1s level, for the metals too. A shift with the hole comes from the cost in total energy of taking an electron from one atom's O 1s, In 3d, Ga 2p or Zn 2p shell and out of the cell, while the valence electrons relax, without spin, and the atoms and the other core electrons are held. That cost less the 1s level's depth is set against its mean over eight O, or two atoms of that metal, drawn at random from the perfect cell, and the difference is added to the initial-state shift. A defect's cell is aligned with the perfect one on the levels of the half of the atoms that lie furthest from the defect. The atoms described are any hydroxyl's O, the nearest metal to any H on metal and, where electrons are trapped, the nearby metal or pair of metals whose spheres gain most s electrons in r²SCAN. Beside an H, those must also match the metals that hold the electrons in our DFT code. If that leaves no O or no metal, the most changed one is added, which is that within 4 Å whose 1s level the defect moves most, up or down. In, Ga and Zn count as bonded to O within 2.65, 2.35 and 2.5 Å, and to H within 2.45, 2.2 and 2.25, and H to O within 1.3.", "film's_making": "The film is modelled by 8 cubic, periodic and stoichiometric cells of 168 atoms, with no surface and no hydrogen of their own. A learned potential cooled each from a melt, at 10 K/ps from 1,900 to 700 K, at no pressure. r²SCAN relaxed the cells to zero pressure, though a cube keeps a shear stress of about 1 GPa, and aged them: it put a vacancy (neutral, and +2) or a proton at each O, or a hydride beside each metal atom, relaxed, undid that and relaxed again, and kept any form that was over 0.04 eV lower with no O–O or metal–metal bond. A wider search can still find lower ones. A sputtered or ALD film isn't made so, and its structure may differ.", "known_errors": "An initial-state shift can have the wrong sign beside a defect: in our first 450 or so defects, r²SCAN's hole added 0.4 to 1.0 eV at a hydroxyl, and took 0.3 to 1.0 eV from a metal with trapped electrons, 0.2 ± 0.1 from a hydride's metal and 0.1 ± 0.2 from an O beside a vacancy. Beside a charged defect that was alone, with no free carriers, the shifts would be roughly 0.2 eV higher for each positive charge and lower for each negative one, which can be 100% of them, and that isn't added. The few drawn atoms leave the zero of the shifts with a hole unsure by about 0.04 eV, or 8% of a shift of 0.5 eV. In five defects' cells, a cutoff of 600 eV or four k-points moved r²SCAN's shifts by at most 0.01 eV, or 2% of their mean size. Between gases, such shifts were within about 5% of those of PySCF with all electrons, though each metal had only two or three gases. No larger cell was tried, and no second code has repeated a film.", "lab_check": "Against hydroxyls' measured O 1s shifts in eight crystalline hydroxides and oxyhydroxides, r²SCAN's were 14% (0.16 eV) off on average, mostly too small, which passes our bar of 25%. LAK's and HSE06's were 12% off. In amorphous InGaZnO₄, ZnGa₂O₄ and ZnAl₂O₄, seven separations of O 1s from a metal's line, less the same in that metal's own oxide, were 92% (0.23 eV) off in r²SCAN, which misses that bar, though the sources themselves scatter by 0.1 to 0.3 eV. The shifts of metal–metal bonds in GaSe and InSe had the right sign and were 33% too small, but are too few for a test. No shift at a vacancy or a hydride was checked.", "series": "XPS shifts: added H atoms in amorphous In–Ga–Zn oxide (In:Ga:Zn = 1:3:2)", "cell": {"name": "cell 7, site 104", "atoms_with_no_defect": "In12 Ga36 Zn24 O96", "side_Å": 12.93, "film's_density_g/cm³": 5.48}, "charge": "−1", "hydrogen_is": "H on metal", "atoms_within_4_Å_of_the_defect_or_described_below,_by_their_numbers_in_this_cell,_xyz_in_Å": "H 168: 0.00 0.00 0.00; Ga 32: 1.08 0.64 -1.22; Zn 65: 0.55 -1.68 0.35; O 72: 1.46 -1.27 -1.50; O 104: -0.32 1.51 -2.12; O 91: 1.95 1.75 -0.03; O 154: 1.50 -1.13 2.03; Zn 56: -2.10 1.26 -1.34; O 157: -1.19 -2.54 0.25; In 11: 2.26 0.76 1.67; O 85: -1.18 0.38 2.71; O 117: -3.01 -0.32 -0.75; Ga 46: -2.21 -1.87 -1.19; O 103: -2.05 2.44 0.34; Ga 26: -2.11 1.82 2.10; Ga 43: 0.43 -2.04 -2.84; O 96: -1.35 -1.82 -2.82; O 138: 2.32 1.15 -2.59; Zn 55: 0.48 -0.10 3.71; O 110: 2.03 -3.27 0.09", "about_this_form": ["This form came from a search for H on metal, which usually isn't the lowest at this charge: in r²SCAN a hydroxyl beside a metal–metal bond is often lower."], "atoms": [{"line": "O 1s of atom 138", "is": "the most changed O within 4 Å", "neighbours_(and_how_many_O_each_metal_has)": "Ga at 1.91 Å (5 O), Ga at 1.92 Å (4 O), Zn at 1.97 Å (4 O), Ga at 2.28 Å (5 O)", "from_the_defect_Å": 3.67, "in_the_perfect_film": "Ga at 1.84 Å (4 O), Ga at 1.90 Å (5 O), Zn at 2.00 Å (4 O)", "moved_from_there_Å": 0.31, "initial-state_shift_in_r²SCAN_eV": -0.6, "of_which_the_change_from_the_perfect_film_eV": -0.44, "shift_with_the_hole_eV": {"r²SCAN": -0.59, "LAK": -0.63, "HSE06": -0.62}}, {"line": "Ga 2p of atom 32", "is": "the nearest metal to an H on metal", "neighbours": "O at 1.85, 1.87, 1.92 and 1.97 Å; H at 1.75 Å; nearest metal Zn at 2.86 Å", "from_the_defect_Å": 1.75, "in_the_perfect_film": "O at 1.80, 1.83, 1.84 and 1.85 Å; nearest metal Ga at 2.85 Å", "moved_from_there_Å": 0.21, "initial-state_shift_in_r²SCAN_eV": -0.28, "of_which_the_change_from_the_perfect_film_eV": -0.09, "shift_with_the_hole_eV": {"r²SCAN": -0.46, "LAK": -0.45, "HSE06": -0.48}}], "other_atoms_within_4_Å": {"columns": "the atom (and its neighbours), its distance from the defect in Å, its initial-state shift in r²SCAN, and the change in that from the perfect film, in eV", "rows": ["Zn 65 (4 O and 1 H, was 4 O) 1.81 0.35 0.11", "O 72 (Ga3Zn, was Ga2Zn) 2.45 0.24 -0.21", "O 104 (Ga2Zn) 2.62 -0.17 -0.34", "O 91 (InGaZn) 2.62 -0.38 -0.33", "O 154 (InZn3, was InZn2) 2.77 0.14 0.05", "Zn 56 (4 O) 2.79 -0.20 -0.10", "O 157 (Ga2Zn) 2.82 0.40 -0.04", "In 11 (4 O) 2.91 -0.01 0.02", "O 85 (InGaZn) 2.98 -0.06 -0.08", "O 117 (GaZn2) 3.11 -0.31 -0.08", "Ga 46 (4 O) 3.13 -0.38 -0.03", "O 103 (Ga2Zn) 3.21 0.29 0.01", "Ga 26 (4 O) 3.49 0.20 0.06", "Ga 43 (4 O) 3.52 0.08 -0.08", "O 96 (Ga2Zn) 3.62 -0.22 0.06", "Zn 55 (5 O, was 4 O) 3.75 0.13 -0.18", "O 110 (InGaZn2) 3.85 0.21 -0.39"]}, "initial-state_shifts_in_r²SCAN_of_the_cell's_96_O": {"mean_change_from_the_perfect_film_of_the_11_within_4_Å_eV": -0.16, "greatest_eV": {"here": 0.85, "at_the_same_sites_in_the_perfect_film": 0.91}, "number_over_+0.8_eV": {"here": 1, "at_the_same_sites_in_the_perfect_film": 1}}, "rough_addition_to_the_shifts_beside_the_defect_if_it_were_alone,_with_no_background_or_free_carriers,_as_a_point_charge_in_the_film's_calculated_static_permittivity_eV": -0.23, "mean_seconds_for_one_hole_on_16_vCPUs,_with_the_last_two_starting_from_r²SCAN's_orbitals": {"the start in PBEsol": 301, "r²SCAN": 494, "LAK": 685, "HSE06": 4670}, "run_times": ["r²SCAN ground state, with core levels and field gradients, in VASP, 2 runs (168 to 169 atoms): 479 to 778 s each on 16 vCPUs (AMD EPYC, Intel Xeon).", "single points with a core hole in r²SCAN, then LAK, then HSE06, in VASP, 2 runs (169 atoms): 4,688 to 7,614 s each on 16 vCPUs (AMD EPYC).", "LAK ground state, with core levels and field gradients, in VASP (169 atoms): 718 s on 16 vCPUs (Intel Xeon).", "HSE06 ground state, with core levels and field gradients, in VASP (169 atoms): 3,585 s on 16 vCPUs (Intel Xeon)."]}